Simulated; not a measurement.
{"formula": "K4BaV6O18", "space_group": "R3c", "property": "band gap under pressure", "method": {"name": "r²SCAN, from cells of slightly less and more volume with the shape and atoms relaxed, at 0 K", "program": "dft", "known_error": "In our tests of r²SCAN on nine mostly stiff crystals without moments, the gap's dE/d ln V was on average 1.0 eV from the measured one and its dE/dP 7 meV per GPa, though a soft crystal's error per GPa can be many times that."}, "notes": ["The remaining notes are on the crystal's structure and ground state.", "In a chromate or an alkali metal's vanadate, the gap in r²SCAN can be too wide, as four were by 15 to 23% in our tests."], "caution": "Some of these results are doubtful; see the notes after them.", "structure": {"cell": {"a": 13.559, "c": 18.81}, "sites": [["K", "6a", 0, 0, 0], ["K", "18b", -0.0037, 0.4191, 0.0009], ["Ba", "6a", 0, 0, 0.2604], ["V", "18b", 0.0613, 0.2398, 0.1454], ["V", "18b", 0.1389, 0.4109, 0.5196], ["O", "18b", -0.004, 0.343, 0.4881], ["O", "18b", 0.0167, 0.4896, 0.2519], ["O", "18b", 0.0272, 0.1545, 0.8833], ["O", "18b", 0.1061, 0.5494, 0.3869], ["O", "18b", 0.1445, 0.0324, 0.1181], ["O", "18b", 0.1999, 0.4254, 0.9541]], "relaxed_in": "r²SCAN", "starting_structure": "a calculated one from the Materials Project"}, "values": {"gap_slope_with_pressure_meV_per_GPa": null, "gap_slope_with_log_volume_eV": null, "least_direct_gap_slope_with_log_volume_eV": null, "hydrostatic_bulk_modulus_GPa": 28.3}, "ground_state": {"method": "r²SCAN", "program": "dft", "energy_above_hull_meV_per_atom": 4, "band_gap_eV": 3.43, "magnetic_order": "none"}, "notes_on_the_results": {"notes": ["With 2% less and more volume (steps of 0.02 in ln V), and the shape and atoms relaxed, the pressure changes by +0.61 and −0.52 GPa, which is a bulk modulus of 28.3 GPa. Each 1% of volume changes a by 0.29% and c by 0.43%.", "The r²SCAN gap changes by +4 meV when squeezed and by +5 meV when stretched. Those make no single slope. The squeezed side alone gives a dE/d ln V of −0.21 eV and the stretched side 0.27, and neither counts as a result.", "The least direct gap changes by +6 meV when squeezed and by +5 meV when stretched. Those make no single slope. The squeezed side alone gives a dE/d ln V of −0.29 eV and the stretched side 0.26, and neither counts as a result."]}, "run_times": {"this_property": ["r²SCAN relaxation in a fixed cell, 5 runs (58 atoms, 50 k-points): from 57 s to 2.6 min (both of those: 5 steps) on 16 vCPUs, summing to 9.3 min.", "r²SCAN single point with band energies, 3 runs (58 atoms, 3×3×3 k-mesh, bands at 22 k-points): 59 to 78 s each on 16 vCPUs (Intel Xeon), summing to 3.5 min.", "Together these used 3.4 vCPU-hours."]}}